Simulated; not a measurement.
{"formula": "NaVTeO6", "space_group": "P-31c", "property": "band gap", "method": {"name": "HSE06, without phonons or spin–orbit coupling, but for the values that name the coupling", "program": "dft", "known_error": "In our tests on 25 oxides of early transition metals to which it gave 2 to 4 eV, HSE06 missed the measured gap, mostly an edge of absorption, by 0.4 eV on average, and was usually too wide."}, "notes": ["HSE06's band edges were sought on its k-mesh, at points where the ground state's bands lie at or near their edges, and where its own levels pointed to a narrower gap. So a place that symmetry doesn't fix is usually taken from those bands, and is only rough.", "The change that spin–orbit coupling makes to the gap is from HSE06 made self-consistent with it.", "Coordinates of k are in the reciprocal axes of the conventional cell."], "values": {"band_gap_eV": 2.98, "gap_type": "indirect", "valence_top_at": "near k = (0.38, 0, 0)", "conduction_bottom_at": "Γ", "least_direct_gap_eV": 3.13, "least_direct_gap_at": "Γ", "band_gap_with_spin_orbit_eV": 2.99, "least_direct_gap_with_spin_orbit_eV": 3.13}, "structure": {"cell": {"a": 5.077, "c": 10.21}, "sites": [["Na", "2b", 0, 0, 0], ["V", "2c", "1/3", "2/3", 0.25], ["Te", "2d", "2/3", "1/3", 0.25], ["O", "12i", 0.0069, 0.3858, 0.1463]], "relaxed_in": "r²SCAN", "starting_structure": "a calculated one from the Alexandria database"}, "ground_state": {"method": "r²SCAN", "program": "dft", "energy_above_hull_meV_per_atom": 39, "band_gap_eV": 1.88, "band_gap_with_spin_orbit_eV": 1.88, "magnetic_order": "none"}, "run_times": {"this_property": ["HSE06 single point with band energies, 2 runs (18 atoms): 15 s (32 k-points, bands at 1 k-point) and 18 s (48 k-points, bands at 3 k-points) on 16 vCPUs (AMD EPYC).", "HSE06+SOC single point with band energies (18 atoms, 32 k-points, bands at 1 k-point): 57 s on 32 vCPUs (AMD EPYC).", "Together these used 39 vCPU-minutes."]}}